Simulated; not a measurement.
{"formula": "RaLuFe4O7", "space_group": "P1", "property": "refractive index and optical absorption", "method": {"name": "r²SCAN+U by independent particles, moved to HSE06's gap, without excitons, local fields, phonons or spin–orbit coupling", "program": "dft", "known_error": "We have no test on magnets, and in our tests on 54 other crystals with direct gaps over 1.2 eV, it missed the refractive index measured below the gap by 3% on average."}, "notes": ["In a magnet one shift for all transitions is crude, and those within an ion's own shell, which colour many such crystals, are missing.", "r²SCAN puts lutetium's filled 4f level too high, so it may form the valence top here or mix into it, where a real crystal's doesn't.", "The onsets share the error of HSE06's gap. In our tests on 44 magnetic insulators of 3d metals, HSE06 missed the measured gap, mostly an edge of absorption, by 0.7 eV on average, and was usually too wide.", "The remaining notes are on the crystal's structure and ground state.", "Nearly all the compounds of Ra from which the hull is built are copies of like elements' compounds, so a missing competing phase is likelier than usual.", "In our tests on oxides, the gap in r²SCAN with a U missed measured ones by 0.5 eV on average, and was about as often too wide as too narrow.", "r²SCAN+U can choose the wrong magnetic order, or give one to a crystal that really has none.", "With a U, an order of the d orbitals can distort a crystal far more than it really does."], "caution": "The crystal's structure or ground state is in some doubt; see the notes after the results.", "values": {"refractive_index_at_long_wavelengths": 2.09, "electronic_permittivity": 4.35, "refractive_index_at_589_nm": 2.27, "refractive_index_at_589_nm_by_polarisation": {"nearly perpendicular to the bc plane": 2.17, "at 18° from b": 2.21, "at 47° from c": 2.44}, "birefringence_at_long_wavelengths": 0.052, "birefringence_at_589_nm": 0.266, "abbe_number": null, "onset_of_direct_absorption_at_1_per_μm_eV": 2.19, "onset_above_band_gap_eV": 0.08, "onset_of_direct_absorption_at_10_per_μm_eV": 2.7, "direct_absorption_at_589_nm_per_μm": 0, "efficiency_of_an_ideal_solar_cell_0.5_μm_thick_by_direct_absorption_percent": 15.6}, "structure": {"cell": {"a": 6.268, "b": 6.319, "c": 6.358, "alpha": 60.44, "beta": 60.57, "gamma": 89.8}, "sites": [["Ra", "1a", 0, 0, 0], ["Lu", "1a", 0.2427, 0.7546, 0.4971], ["Fe", "1a", 0.1032, 0.378, 0.277], ["Fe", "1a", 0.6191, 0.3618, 0.747], ["Fe", "1a", 0.6221, 0.8861, 0.7459], ["Fe", "1a", 0.628, 0.3737, 0.2383], ["O", "1a", 0.0099, 0.009, 0.5308], ["O", "1a", 0.461, 0.9925, 0.0129], ["O", "1a", 0.4627, 0.4712, 0.503], ["O", "1a", 0.4954, 0.4948, 0.0028], ["O", "1a", 0.5466, 0.0094, 0.4415], ["O", "1a", 0.9807, 0.5636, 0.4622], ["O", "1a", 0.9931, 0.5147, 0.9912]], "relaxed_in": "r²SCAN+U (U = 2.5 eV on Fe)", "starting_structure": "a guess, made by putting other elements into another crystal's structure, with its cell estimated from like compounds, by learned potentials and a fit to DFT's volumes"}, "ground_state": {"method": "r²SCAN+U", "program": "dft", "energy_above_hull_meV_per_atom": 31, "magnetic_order": "antiferromagnetic"}, "notes_on_the_results": {"notes": ["Every transition is moved up by 0.54 eV, which makes the least direct gap 2.18 eV, as in HSE06. The band gap in HSE06 is 2.11 eV, and without phonons nothing is absorbed between the two.", "The transition across r²SCAN+U's least direct gap is forbidden or nearly so: its Kane energy 2|p|²/m is under 0.01 eV. No transition at that point up to 3.0 eV higher has a mean Kane energy of 1 eV.", "Some polarisation reaches 1 per μm at 2.18 eV, and at 2.36 eV all of them do, a spread of 0.18 eV. The first polarisation lies at 57° from c and the last at 50° from a, 87° apart.", "Up to 9 eV, the mean ε₂, smoothed by 0.1 eV, has peaks of 1.3 at 2.5 eV and 4.3 at 8.6 eV.", "The mean index doesn't rise from 656 nm to 486, where it is 2.20 and 2.14, so it has no Abbe number.", "The mean indices, the absorption, its onsets and the efficiency are from n and k averaged over the three principal polarisations, whose permittivities are the eigenvalues of the complex tensor. The electronic permittivity is the mean of those eigenvalues in the static limit, and so needn't be the mean index squared.", "Sunlight (AM1.5G) offers 12.3 mA/cm² above the band gap of 2.11 eV, of which a film 500 nm thick on a mirror, with no reflection at its front, absorbs 9.4 by direct transitions. With only the radiative loss of a perfect absorber with that gap, a film's efficiency would be 15.6%.", "The remaining notes are on the crystal's structure and ground state.", "The crystal's relaxation began in space group I-4 with 13 atoms in the primitive cell, and didn't keep that symmetry.", "The lowest calculated mixture of competing phases rests on the fitted energy of Fe, with which that metal's compounds are usually off by 0.1 eV for each of its atoms, and seldom by over 0.3. Alloys and other metal-rich compounds of Fe are left out in r²SCAN+U, and one of them might lower the mixture."]}, "run_times": {"this_property": ["HSE06 single point with band energies (26 atoms, 12 k-points, bands at 2 k-points, spin-polarised): 34 s on 32 vCPUs (AMD EPYC).", "r²SCAN+U single point with independent-particle optics, 2 runs (26 atoms, 96 k-points, spin-polarised): 7.8 min (1 k-point for the optics, 97 empty bands) and 1.8 h (138 empty bands, k·p interpolation between the k-points) on 16 vCPUs (Intel Xeon).", "Together these used 31 vCPU-hours."]}}